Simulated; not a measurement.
{"formula": "SrPd2Sn3", "space_group": "C2/m", "property": "plasma frequency and Fermi velocity", "method": {"name": "r²SCAN", "program": "The DFT code and BoltzTraP2 26.3.1", "known_error": "In our tests on 28 metals, its plasma frequencies missed the measured ones by 13% in the median and were mostly too high, most of all in the magnets Fe and FeSn, at 1.7 and 2.6 times the measured."}, "notes": ["BoltzTraP2 interpolated the bands from 2960 irreducible k-points. The sums over the Fermi surface are at 300 K, without spin–orbit coupling. The plasma frequency is Drude's, unscreened. All electrons are taken to have one mean free path λ, which isn't calculated. Correlations that make electrons heavier are left out."], "structure": {"cell": {"a": 17.833, "b": 4.477, "c": 11.275, "beta": 109.79}, "sites": [["Sr", "2a", 0, 0, 0], ["Sr", "4i", 0.1578, 0, 0.7012], ["Pd", "4i", 0.1965, 0, 0.123], ["Pd", "4i", 0.3613, 0, 0.5564], ["Pd", "4i", 0.4774, 0, 0.2184], ["Sn", "2d", 0, 0.5, 0.5], ["Sn", "4i", 0.0399, 0, 0.3468], ["Sn", "4i", 0.2166, 0, 0.3794], ["Sn", "4i", 0.3255, 0, 0.0444], ["Sn", "4i", 0.3742, 0, 0.8111]], "relaxed_in": "r²SCAN", "starting_structure": "a calculated one from the Alexandria database"}, "values": {"plasma_frequency_eV": 3.22, "rms_fermi_velocity_1e5_m_per_s": 5.33, "resistivity_times_mean_free_path_1e-16_ohm_m2": 26.9, "lowest_plasma_frequency_eV": 2.75, "highest_plasma_frequency_eV": 3.9, "resistivity_times_mean_free_path_along_best_axis_1e-16_ohm_m2": 19.1, "resistivity_times_mean_free_path_along_worst_axis_1e-16_ohm_m2": 35.8}, "ground_state": {"method": "r²SCAN", "program": "dft", "energy_above_hull_meV_per_atom": 57, "magnetic_order": "none"}, "notes_on_the_results": {"notes": ["The plasma frequency is 3.90 eV along b, 2.89 at 15° from c and 2.75 at 15° from the normal to the bc plane, with a root mean square of 3.22. On their own k-mesh, these sums have 0.33 states per eV and atom at the Fermi level.", "The resistivity times λ is 19.1 × 10⁻¹⁶ Ω m² along b, 31.9 at 7° from c and 35.8 at 7° from the normal to the bc plane, with a harmonic mean of 26.9."]}, "run_times": {"this_property": ["r²SCAN single point with band energies, 13 runs (18 atoms, 108 k-points): from 42 s (bands at 503 k-points) to 2.7 min (bands at 740 k-points) on 16 vCPUs, summing to 18 min.", "BoltzTraP2, band interpolation and Boltzmann transport, 5 runs (18 atoms): from 3 s (9 bands, 56 irreducible k-points) to 42 s (10 bands, 2,960 irreducible k-points) on 4 vCPUs (AMD EPYC), summing to 58 s.", "Together these used 4.7 vCPU-hours."]}}